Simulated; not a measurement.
{"formula": "KScTe2O8", "space_group": "C2/c", "property": "electric field gradients and quadrupole couplings", "method": {"name": "r²SCAN", "program": "dft", "known_error": "In our tests on 74 crystals, 83 quadrupole couplings of various elements lay typically 10% from the measured ones, and within 25% four times in five, though small ones can be far off."}, "notes": ["The gradients are for atoms at rest. Vzz is the tensor's principal value of largest size. A coupling is the size of eQVzz/h, for the isotope's tabulated quadrupole moment Q (Stone, IAEA, INDC(NDS)-0833, 2021). A site's number counts its element's sites in the structure's order.", "Spin–orbit coupling is left out, which can move the gradients at and beside Te. In our tests it moved some heavy elements' by next to nothing, and Bi's in Bi₂Se₃ by over half.", "The remaining notes are on the crystal's structure and ground state.", "The gap in r²SCAN is typically 20 to 30% too narrow, by our tests."], "caution": "Some of these results are doubtful; see the notes after them.", "values": {"sites": {"K": {"Vzz_1e21_V_per_m2": -0.73, "asymmetry": 0.19, "isotope": "39K", "quadrupole_coupling_size_MHz": 1.06, "highest_NQR_line_MHz": 0.532}, "Sc": {"Vzz_1e21_V_per_m2": -1.86, "asymmetry": 0.11, "Vzz_axis": "at 62° to its shortest bond (to O)", "isotope": "45Sc", "quadrupole_coupling_size_MHz": 9.92, "highest_NQR_line_MHz": 2.12}, "Te": {"Vzz_1e21_V_per_m2": -12.0, "asymmetry": 0.99}, "O1": {"Vzz_1e21_V_per_m2": -11.8, "asymmetry": 0.72, "isotope": "17O", "quadrupole_coupling_size_MHz": 7.31, "highest_NQR_line_MHz": 2.03}, "O2": {"Vzz_1e21_V_per_m2": 13.9, "asymmetry": 0.07, "isotope": "17O", "quadrupole_coupling_size_MHz": 8.58, "highest_NQR_line_MHz": 2.57}, "O3": {"Vzz_1e21_V_per_m2": 14.2, "asymmetry": 0.6, "isotope": "17O", "quadrupole_coupling_size_MHz": 8.8, "highest_NQR_line_MHz": 2.49}, "O4": {"Vzz_1e21_V_per_m2": 13.9, "asymmetry": 0.08, "isotope": "17O", "quadrupole_coupling_size_MHz": 8.63, "highest_NQR_line_MHz": 2.59}}}, "structure": {"cell": {"a": 10.503, "b": 10.257, "c": 7.162, "beta": 129.99}, "sites": [["K", "4e", 0, 0.2009, 0.25], ["Sc", "4e", 0, 0.7923, 0.25], ["Te", "8f", 0.1959, 0.4907, 0.702], ["O", "8f", 0.018, 0.3864, 0.9595], ["O", "8f", 0.121, 0.0916, 0.6805], ["O", "8f", 0.1873, 0.4227, 0.4378], ["O", "8f", 0.2071, 0.1615, 0.1209]], "relaxed_in": "r²SCAN", "starting_structure": "a guess, made by putting other elements into another crystal's structure, and relaxing or resizing it with learned potentials"}, "ground_state": {"method": "r²SCAN", "program": "dft", "energy_above_hull_meV_per_atom": 0, "magnetic_order": "none"}, "notes_on_the_results": {"notes": ["Where the asymmetry is near 1, Vzz's sign and axis say little."]}, "run_times": {"this_property": ["r²SCAN single point with electric field gradients (24 atoms, 144 k-points): 8 s on 16 vCPUs (Intel Xeon)."]}}